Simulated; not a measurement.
{"formula": "Y3NbO7", "space_group": "C222_1", "property": "Pockels effect", "method": {"name": "r²SCAN perturbation theory for χ⁽²⁾, the Raman tensors, the Born charges and the vibrations at Γ, in a clamped cell at 0 K and at low optical frequency", "program": "The DFT code, with our own scripts for combining those by Veithen, Gonze and Ghosez's formula", "known_error": "In our tests on ten bulk crystals with gaps over 1.5 eV in r²SCAN, a main entry was typically 16% from the measured one and 0.6 to 1.3 times it, but three or four times off against films of AlN and GaN, and other entries were rougher."}, "notes": ["r is in Voigt's notation, with x, y and z along a, b and c. Symmetry gives the entries that aren't listed, and all change sign in the inverted crystal.", "Each largest value is over all polarisations of the light and directions of the field. The field's sense, which isn't given, is the one that makes r positive, and its parts' signs follow that.", "A field E changes the refractive index n by −n³rE/2.", "The remaining notes are on the crystal's structure and ground state.", "In a wide-gap oxide of Ti, V, Nb, Ta, Mo or W, the gap in r²SCAN is typically 0 to 15% below the measured edge of absorption, by our tests."], "structure": {"cell": {"a": 7.514, "b": 10.486, "c": 7.428}, "sites": [["Y", "4a", 0.0353, 0, 0], ["Y", "8c", 0.2322, 0.2681, 0.759], ["Nb", "4a", 0.5024, 0, 0], ["O", "4b", 0, 0.1289, 0.25], ["O", "4b", 0, 0.5691, 0.25], ["O", "4b", 0, 0.8604, 0.25], ["O", "8c", 0.1787, 0.372, 0.0447], ["O", "8c", 0.2057, 0.3769, 0.4767]], "relaxed_in": "r²SCAN", "starting_structure": "a calculated one from the Alexandria database"}, "values": {"largest_r_pm_per_V": 1.14, "largest_n3r_pm_per_V": 10.7, "largest_n3r_over_the_permittivity_along_the_field_pm_per_V": 0.33, "of_the_largest_r": {"light_polarised": "at θ = 90° from z and φ = 45° from x", "field": "along c", "electrons_part_pm_per_V": -0.01, "ions_part_pm_per_V": 1.15, "clamped_permittivity_along_the_field": 32.4, "vibrations_that_give_most": [{"frequency_cm-1": 280, "part_pm_per_V": -1.29, "kinetic_energy": "92% on O"}, {"frequency_cm-1": 94, "part_pm_per_V": 1.04, "kinetic_energy": "66% on Nb, 19% on Y and 15% on O"}, {"frequency_cm-1": 253, "part_pm_per_V": 1.02, "kinetic_energy": "77% on O and 20% on Y"}]}, "r_pm_per_V": {"r63": -1.14, "r41": 0.8, "r52": -0.01}, "electrons_parts_pm_per_V": {"r63": 0.01, "r41": 0.01, "r52": 0.01}, "ions_parts_pm_per_V": {"r63": -1.15, "r41": 0.79, "r52": -0.02}, "refractive_indices_for_light_polarised": {"along a": 2.105, "along b": 2.104, "along c": 2.063}}, "ground_state": {"method": "r²SCAN", "program": "dft", "energy_above_hull_meV_per_atom": 7, "magnetic_order": "none"}, "notes_on_the_results": {"notes": ["The electrons' response keeps r²SCAN's own gap, which is about 3.4 eV on its k-mesh, though a mesh can miss the band edges. The cell is clamped, as above its acoustic resonances, so the part that a piezoelectric strain adds is left out.", "The product n³r is largest for about the same light and field as r.", "The ratio of n³r to the clamped permittivity along the field is largest for about the same light and field as r."]}, "run_times": {"this_property": ["r²SCAN DFPT Raman tensors and χ⁽²⁾ with their ground state (22 atoms, 3×3×3 k-mesh, 100-point k-mesh for the density and further k-points of its own for the field's response): 2.5 min on 16 vCPUs (AMD EPYC).", "r²SCAN DFPT Γ-point phonons, permittivity and Born charges with their ground state (22 atoms, 36 k-points, further k-points of its own for the field's response): 81 s on 16 vCPUs (AMD EPYC).", "Together these used 62 vCPU-minutes."]}}